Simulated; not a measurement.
{"formula": "Sr6Se5S", "space_group": "C2/m", "property": "refractive index and optical absorption", "method": {"name": "r²SCAN+rVV10 by independent particles, moved to HSE06's gap, without excitons, local fields, phonons or spin–orbit coupling", "program": "dft", "known_error": "In our tests on 54 crystals with direct gaps over 1.2 eV, it missed the refractive index measured below the gap by 3% on average, while Abbe numbers were about a quarter too high, and absorption near the edge was often only half the measured."}, "notes": ["The onsets share the error of HSE06's gap. In our tests on 150 semiconductors to which it gave 1 to 4 eV, HSE06 missed the measured gap by 0.3 eV on average, and was up to about 1 eV too narrow in ionic ones.", "Coordinates of k are in the reciprocal axes of the conventional cell.", "The remaining notes are on the crystal's structure and ground state.", "The gap in r²SCAN+rVV10 is typically 20 to 30% too narrow, by our tests."], "caution": "Some of these results are doubtful; see the notes after them.", "values": {"refractive_index_at_long_wavelengths": 2.16, "electronic_permittivity": 4.65, "refractive_index_at_589_nm": 2.26, "birefringence_at_long_wavelengths": 0.0, "birefringence_at_589_nm": 0.0, "abbe_number": 15, "onset_of_direct_absorption_at_1_per_μm_eV": 3.68, "onset_above_band_gap_eV": 0.58, "onset_of_direct_absorption_at_10_per_μm_eV": 3.84, "direct_absorption_at_589_nm_per_μm": 0, "efficiency_of_an_ideal_solar_cell_0.5_μm_thick_by_direct_absorption_percent": 0.5}, "structure": {"cell": {"a": 7.6, "b": 13.162, "c": 7.598, "beta": 109.48}, "sites": [["Sr", "4i", 0.2546, 0, 0.7468], ["Sr", "8j", 0.2464, 0.3361, 0.7473], ["Se", "2a", 0, 0, 0], ["Se", "4g", 0, 0.3324, 0], ["Se", "4h", 0, 0.1666, 0.5], ["S", "2d", 0, 0.5, 0.5]], "relaxed_in": "r²SCAN+rVV10", "starting_structure": "a calculated one from the Alexandria database"}, "ground_state": {"method": "r²SCAN+rVV10", "program": "dft", "energy_above_hull_meV_per_atom": 4, "magnetic_order": "none"}, "notes_on_the_results": {"notes": ["Every transition is moved up by 0.51 eV, which makes the least direct gap 3.60 eV, as in HSE06. The band gap in HSE06 is 3.10 eV, and without phonons nothing is absorbed between the two.", "The transition across r²SCAN+rVV10's least direct gap, at a point near k = (0, 0.89, 0), is forbidden or nearly so: its Kane energy 2|p|²/m is under 0.01 eV. The first transition at that point whose mean Kane energy is 1 eV or more lies 0.15 eV higher.", "The polarisations' onsets lie close together: their spread, from where one reaches 1 per μm to where all do, is 0.02 eV.", "Up to 11 eV, the mean ε₂, smoothed, has peaks of 7.1 at 6.8 eV and 7.0 at 7.6 eV.", "Sunlight (AM1.5G) offers 1.3 mA/cm² above the band gap of 3.10 eV, of which a film 500 nm thick on a mirror, with no reflection at its front, absorbs 0.2 by direct transitions. With only the radiative loss of a perfect absorber with that gap, a film's efficiency would be 0.5%. With so indirect a gap a real film also absorbs with a phonon's help, as silicon does, and could be far more efficient.", "Spin–orbit coupling, which is left out, narrows the least direct gap by 0.05 eV, and may move the onsets by as much."]}, "run_times": {"this_property": ["HSE06 single point with band energies, 2 runs (12 atoms, 3×3×3 k-mesh): 26 s (bands at 3 k-points) and 29 s (bands at 1 k-point) on 16 vCPUs (AMD EPYC).", "r²SCAN+rVV10 single point with independent-particle optics, 2 runs (12 atoms, 60 k-points): 42 s (1 k-point for the optics, 57 empty bands) and 15 min (94 empty bands) on 4 vCPUs (AMD EPYC).", "Together these used 78 vCPU-minutes."]}}